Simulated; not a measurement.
{"formula": "Mg2TiO4", "space_group": "P4_122", "property": "barrier to an atom's migration", "of": {"atom": "O", "mechanism": "interstitial", "path": "the easiest"}, "method": {"name": "HSE06 in a supercell, on paths from nudged elastic bands in the learned potential PET-MAD", "program": "The DFT code, with UPET 0.3.1 and ASE 3.30 for the paths", "known_error": "In our tests on 21 barriers of charged defects in insulators, nearly all of them vacancies, HSE06 missed the measured one by 0.16 eV on average and was too low in 17, where r²SCAN missed by 0.13 eV; none of those defects was neutral."}, "notes": ["The barrier is the least energy, above the lowest form of one isolated interstitial, at which the hops that were found join into an endless path. The energy to make the interstitial, its binding to other defects, and zero-point motion are left out.", "The supercell has 56 atoms and repeats every 8.5 Å, with the crystal's lattice held. The supercell is neutral, but its interstitial may pass charge to the crystal's bands, and a real one may be charged. The lattice is r²SCAN's, and HSE06's own could give another barrier.", "The potential's own figures, the hops' lengths and the size corrections come from structures that the learned potential PET-MAD relaxed and DFT didn't. The potential was trained on r²SCAN.", "Each energy has its own size correction, for the strain between the defect and its periodic copies, which the potential finds in a cell of 280 atoms.", "HSE06 samples the supercell's whole zone with one special k-point.", "For such a defect a potential can be much farther from DFT than for a simple ion in a salt.", "An element's sites are numbered in the order in which the structure lists them.", "The search follows a limited number of forms and hops, and can miss a lower path.", "Fixed settings of the search for hops, unless a run says otherwise: BFGS relaxes the defect's forms to 0.015 eV/Å or for 150 steps, whichever comes first. Each hop is first relaxed halfway along, in up to 5 of the roomiest ways past the atoms in between. Only hops that may bear on a barrier, and a few more, get a band, by one of those ways. Another way gets one only if its middle lies below that band's top, so a lower way can be missed. A band starts with 5 to 9 images between its ends, and has springs of 1 eV/Å² and the improved tangent. FIRE moves it to 0.3 eV/Å or for 25 steps, and then, with its top image climbing and looser limits for the others, to 0.04 eV/Å or for 80 steps. A band that passes a resting place is split there. A top image that hasn't settled is then moved on its own, by BFGS. A hop is given up if its ends relax to other places, if over 0.12 eV/Å is left on its top image, or if an atom jumps over 2.2 Å between images. In a larger cell BFGS relaxes each form and saddle to 0.01 eV/Å or for 110 steps, with a saddle kept from moving along its unstable mode, or along its band if none is found. It counts as lost there if its fastest atom's distance to one of its 4 nearest neighbours changes by over 0.3 Å. Any band still running 120 minutes into the search is stopped, and so is any relaxation at 180 minutes.", "Fixed settings of the denser bands in PET-MAD: up to 12 hops that still have no saddle, and may decide the easiest path or the barrier that was asked for, get such bands from two starts, and keep the lower. Those have 7 to 35 images between their ends, whatever number the run has set, and springs of 5 eV/Å². FIRE moves them whole for up to 250 steps, and only then do their top images climb, by BFGS. They are given up 220 minutes into the search, and in this potential the search's other two limits on time are 180 minutes longer than usual.", "Fixed settings of DFT's correction of a hop: it takes up to 10 quasi-Newton steps, which start from the potential's force constants and move no atom over 0.2 Å. They end once the next is predicted to change the energy by under 0.02 eV, or 0.06 after the last that is allowed, and that change is added. A saddle whose first forces reach 0.15 eV/Å (rms) is also tested by a step off it, if any step is left. HSE06 takes its own such steps after the semilocal functional's, from that one's geometry and force constants wherever it has settled the cell.", "The remaining notes are on the crystal's structure and ground state.", "In a wide-gap oxide of Ti, V, Nb, Ta, Mo or W, the gap in r²SCAN is typically 0 to 15% below the measured edge of absorption, by our tests."], "values": {"barrier_eV": 0.27, "path_crosses_the_crystal": "along c", "hops_calculated_in_DFT": [{"between": "form A and form D", "length_Å": 1.08, "direction": "along ⟨111⟩", "saddle_above_the_lowest_form_eV": 0.27}, {"between": "form A and form D", "atoms_move_in_step": false, "atoms_move_by_Å": [1.83, 0.81, 0.8], "saddle_above_the_lowest_form_eV": 0.27}], "energy_above_the_lowest_form_eV": {"form A": 0.0, "form B": 0.02, "form D": 0.18}, "neighbours_of_the_atom_that_moves_fastest_at_the_saddle": {"at_the_limiting_saddle": "1 Mg at 1.93 Å, 1 Ti at 1.95 Å and 1 O at 1.43 Å", "nearest_other_atom_there": "O at 2.44 Å", "nearest_Mg_there_had_they_not_moved": "1.74 Å", "nearest_Mg_when_it_is_on_its_lattice_site": "3 at 1.98 to 2.09 Å"}, "size_correction_in_the_barrier_eV": -0.01, "by_the_learned_potential_alone": {"barrier_eV": 0.36, "energies_along_the_limiting_hop_without_size_correction_eV": [0.0, 0.03, 0.07, 0.15, 0.04, 0.18, 0.37, 0.26, 0.17]}}, "structure": {"cell": {"a": 5.978, "c": 8.396}, "sites": [["Mg", "4a", 0, 0.2485, 0], ["Mg", "4c", 0.2521, 0.2521, 0.375], ["Ti", "4b", 0.5, 0.2365, 0], ["O", "8d", 0.0266, 0.2627, 0.7523], ["O", "8d", 0.2607, 0.4831, 0.9834]], "relaxed_in": "r²SCAN", "starting_structure": "a calculated one from the Materials Cloud three-dimensional crystals database, as copied in the data set Massive Atomic Diversity"}, "ground_state": {"method": "r²SCAN", "program": "dft", "energy_above_hull_meV_per_atom": 5, "magnetic_order": "none"}, "notes_on_the_results": {"notes": ["As the potential relaxes it, without DFT, the interstitial can rest in several forms. Form A is a pair of O atoms 1.49 Å apart, in place of one on a site of O1. Form B, which is 0.04 eV higher, is at (0.30, 0.07, 0.10), with 1 Ti at 1.96 Å, 2 Mg at 2.05 to 2.27 Å and 1 O at 1.50 Å. Form C, which is 0.18 eV higher, is at (0.47, 0.12, 0.24), with 2 Mg at 1.99 to 2.03 Å, 1 Ti at 2.09 Å and 1 O at 1.49 Å. Form D, which is 0.19 eV higher, is a pair of O atoms 1.51 Å apart, in place of one on a site of O1. Form E is 0.24 eV higher and F is 0.32 eV higher.", "In the potential, and before any correction for the cell's size, the limiting hop has a resting place on the way, 0.33 eV below the saddle.", "For comparison, r²SCAN by the DFT code puts the limiting saddle 0.33 eV above the same form of the interstitial, with the same correction for the cell's size, where HSE06 has 0.27. r²SCAN's forces were already small for the interstitial and the saddle, which it left as the potential had relaxed them.", "The interstitial and the saddle were both started with a spin, and ended with none.", "On the interstitial as the potential had relaxed it, HSE06 found forces of 0.29 eV/Å (rms), and took 1 step, which moved atoms by up to 0.04 Å. On the saddle as the potential had relaxed it, HSE06 found forces of 0.26 eV/Å (rms), and took 1 step, which moved atoms by up to 0.07 Å.", "Of 59 candidate hops, the potential has a finished band for 38. The search dropped 6 of the 59 beforehand, for lying over about 5 eV halfway or for sliding to another resting place. With no correction for the cell's size, it has the limiting hop's top at 0.37 eV. The lowest hops that this calculation left to the potential are one from form A to form B, of 0.80 Å, with its top at 0.24 eV; one from form A to form D, in which 3 atoms move, but not in step, by 2.28, 0.81 and 0.80 Å, at 0.34 eV; one from form B to form D, in which 2 atoms move together, by 1.19 and 0.85 Å, at 0.37 eV. Those with no finished band include one from form D to form E, in which 3 atoms move, by 1.86, 0.85 and 0.81 Å, whose roughly relaxed middle lies at 0.41 eV.", "HSE06's barrier was sought only for the easiest path. In the semilocal functional, the easiest path takes 0.33 eV, and joining hops into one network in all three directions takes 0.84 eV, by a calculation that rests partly on structures which only the potential PET-OMat relaxed.", "In the supercell the potential has 0.37 eV for the saddle that limits its own easiest path, and on the same structures, with no atom moved, a second potential, PET-OMat, has 0.34 eV."]}, "run_times": {"this_property": ["HSE06 single point, 14 runs: from 23 s (28 atoms, 18 k-points) to 57 s (57 atoms, 1 k-point, spin-polarised) on 16 vCPUs, summing to 11 min.", "r²SCAN single point, 6 runs: from 13 s (28 atoms, 18 k-points) to 29 s (57 atoms, 1 k-point, spin-polarised) on 4 vCPUs (AMD EPYC), summing to 2.2 min.", "The learned potential PET-MAD, relaxations and nudged elastic bands for an interstitial's hops, then single points of the smaller cell in PET-OMat (57 atoms, at least 38 paths, minima and saddles relaxed again with 281 atoms): 3.7 h on 16 vCPUs (AMD EPYC).", "The learned potential PET-MAD, finite-difference Hessian to precondition DFT's steps, 5 runs (57 atoms): 40 to 48 s each on 4 vCPUs (Intel Xeon), summing to 3.7 min.", "Together these used 63 vCPU-hours."]}}